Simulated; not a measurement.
{"material": "amorphous B₅₀Si₅₀ oxide", "family": "silicate glasses and oxynitrides", "design": {"base": "B", "second": "Si", "second_percent": 50, "third": null, "third_percent": 0, "fourth": null, "fourth_percent": 0, "nitrogen": 0}, "nominal_atomic_percent": {"B": 18.18, "O": 63.64, "Si": 18.18}, "method": "The learned potential PET-MAD-S 1.6 cooled 6 melts of about 99 atoms (starting temperature 4300 to 4500 K) at 120 K/ps, with its pressure corrected to DFT's, to 45% of their starting temperature, and then to 300 K in a few ps. r²SCAN+rVV10 then relaxed each glass's atoms and volume at 0 K. Springs kept the hot anions from pairing. So fast a quench leaves more disorder than a real glass has, and the composition may really crystallise or unmix. VASP then calculated the cells in r²SCAN+rVV10 at one k-point, without spin. A learned potential proposes how the ions follow a strain or a field, and directions in which it slides are pinned. That can leave one cell's modulus a fifth too high. The moduli are Voigt's averages, an upper bound. Neighbours are counted within 1.32 times the cation's usual distance to its three nearest anions, and their means are over the cations. The mean bond length averages each kind of bond's median. The formation energy is from the elements' crystals and molecules, with no correction. The electrons' responses are plain r²SCAN's. The spectrum is of independent electrons on a finer mesh, with the empty bands raised by HSE06's shift. Tauc's line is fitted where α is 30,000 to 200,000 per cm, and no gap is given where it ends well below the cells' lowest transitions. The index is at 633 nm, from ε∞ in a finite field, with that spectrum's dispersion.", "check_against_measurements": {"summary": "Against measurements on dense films and bulk glasses of oxides and oxynitrides, this method's mean error, and its root-mean-square error in a change, were: density 1% low and 5% (45 cases); Young's modulus 18% low and 21% (29 cases); index 1% high and 3% (34 cases); dielectric constant κ 3% low and 37% (76 cases); Tauc gap 13% low and 23% (31 cases, and 1 with no value). Over amorphous materials of all sorts, they were 1% high and 2% for 50 bond lengths, and 1% high and 13% for 53 coordination numbers. No formation energy or thermal conductivity was compared.", "properties": {"density": {"bar": "met", "least_change_taken_as_resolved": "12%"}, "Young's modulus": {"bar": "missed, with an error in a change of 21% (23% among films), against a bar of 11% and 64% for predicting no change", "least_change_taken_as_resolved": "26%"}, "refractive index": {"bar": "missed, with an error in a change of 4.1% among films, against a bar of 3.5% and 19% for predicting no change", "least_change_taken_as_resolved": "7%"}, "dielectric constant κ": {"bar": "missed, with an error in a change of 37% (45% among films), against a bar of 15% and 90% for predicting no change", "least_change_taken_as_resolved": "57%"}, "Tauc gap": {"bar": "missed, with an error in a change of 23%, against a bar of 9% and 39% for predicting no change", "least_change_taken_as_resolved": "26%"}, "mean bond length": {"bar": "missed, with an error in a change of 2.7% among films, against a bar of 2% and 22% for predicting no change", "least_change_taken_as_resolved": "4%"}, "mean coordination number": {"bar": "missed, with an error in a change of 13% (15% among films), against a bar of 10% and 69% for predicting no change", "least_change_taken_as_resolved": "17%"}}}, "density_g_per_cm3": {"mean": 2.016, "standard_error": 0.028, "cells": 6}, "youngs_modulus_gpa": {"mean": 35.546, "standard_error": 2.159, "cells": 6}, "refractive_index": {"mean": 1.462, "standard_error": 0.006, "cells": 4}, "static_dielectric_constant": {"mean": 3.691, "standard_error": 0.096, "cells": 4}, "tauc_gap_ev": {"mean": 8.157, "standard_error": 0.067, "cells": 4}, "mean_coordination": {"mean": 3.5, "standard_error": 0.007, "cells": 6}, "mean_bond_length_angstrom": {"mean": 1.511, "standard_error": 0.001, "cells": 6}, "formation_energy_ev_per_atom": {"mean": -2.744, "standard_error": 0.007, "cells": 6}, "neighbours": {"B": {"O": {"number": 3.0, "median_distance_angstrom": 1.367}}, "O": {"B": {"number": 0.857, "median_distance_angstrom": 1.367}, "Si": {"number": 1.143, "median_distance_angstrom": 1.618}}, "Si": {"O": {"number": 4.0, "median_distance_angstrom": 1.618}}}, "spectrum": {"note": "Near and below the gap it includes the defect states that so fast a quench leaves.", "photon_energy_ev": [7.2, 7.7, 8.2, 8.7, 9.2, 9.7, 10.2, 10.7, 11.2], "epsilon_2": [0.001, 0.008, 0.044, 0.147, 0.475, 1.035, 1.524, 1.729, 1.714]}, "notes_on_the_results": {"remarks": ["HSE06's highest filled and lowest empty levels at Γ, which may be a defect's, lie 7.53, 6.76, 7.17, 7.13 eV apart in the cells. It puts the six levels on each side of the gap 1.14 eV further apart, on average, than r²SCAN does.", "Tauc's line is fitted to the cells' mean r²SCAN spectrum of independent electrons, raised by that much, where α is 30,000 to 200,000 cm⁻¹. α first reaches 10,000 cm⁻¹ at 8.20 eV and 100,000 cm⁻¹ at 9.15 eV.", "The cells' own indices are 1.453, 1.455, 1.479, 1.460, and those cells' mean density is 2.045 g/cm³."]}, "run_times": ["melt and quench on the learned potential PET-MAD-S 1.6, 6 runs (99 atoms): 2,762 to 7,239 s each on 4 vCPUs (AMD EPYC, Intel Xeon).", "r²SCAN+rVV10 relaxation in VASP, 6 runs (99 atoms): 215 to 716 s each on 16 vCPUs (AMD EPYC, Intel Xeon).", "r²SCAN response to a field in VASP, 4 runs (99 atoms): 740 to 1,401 s each on 16 vCPUs (AMD EPYC, Intel Xeon).", "r²SCAN response to a field in VASP (again, by damped steps, as the Born charges had missed their sum rule), 3 runs (99 atoms): 1,922 to 1,981 s each on 16 vCPUs (AMD EPYC).", "r²SCAN+rVV10 force constants in VASP, 4 runs (99 atoms): 458 to 884 s each on 16 vCPUs (AMD EPYC, Intel Xeon).", "r²SCAN+rVV10 elastic constants in VASP, 6 runs (99 atoms): 448 to 1,184 s each on 16 vCPUs (AMD EPYC, Intel Xeon).", "HSE06 levels in VASP, 4 runs (99 atoms): 83 to 124 s each on 16 vCPUs (AMD EPYC, Intel Xeon).", "r²SCAN optical spectrum in VASP, 4 runs (99 atoms): 341 to 618 s each on 16 vCPUs (AMD EPYC, Intel Xeon)."]}